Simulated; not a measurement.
{"formula": "ScAl2Ge", "space_group": "I4/mmm", "property": "optical response and colour of a metal", "method": {"name": "r²SCAN", "program": "dft", "known_error": "In our tests on 21 metals, its reflectance near 633 nm missed the measured one by 4 percentage points in the median, but by 19 to 28 in copper, TiN and AuAl₂, and in an earlier test by 38 in VN."}, "notes": ["The spectrum is that of independent particles, without local fields or spin–orbit coupling. The free electrons' damping isn't calculated, but taken as 0.1 eV. The transitions between bands are smeared by 0.1 eV, and their lifetimes, which would smooth peaks and dips, are left out.", "A reflectance is a flat surface's at normal incidence, and the colour is that of its mirror reflection in daylight. They and ε are means over polarisations. The film is free-standing and has that mean ε, and the sunlight is AM1.5G. The sphere is far smaller than the wavelength, and a value for a range is a mean over photon energy.", "The lowest plasmon is taken as the first energy at which ε₁ rises through zero with an ε₂ under 2, or under 5 if that zero is sharp. The strongest peak of energy loss can lie far higher. Over 8 eV ε₁ often grazes zero, so the plasmon can be many eV wide, and another zero could have counted. Its energy hasn't been tested against measurement."], "structure": {"cell": {"a": 3.877, "c": 9.22}, "sites": [["Sc", "2a", 0, 0, 0], ["Al", "4d", 0, 0.5, 0.25], ["Ge", "2b", 0, 0, 0.5]], "relaxed_in": "r²SCAN", "starting_structure": "a calculated one from the Alexandria database"}, "values": {"unscreened_plasma_energy_of_free_electrons_eV": 5.7, "least_unscreened_plasma_energy_over_polarisations_eV": 5.48, "polarisation_of_plasmon_and_onset": "none, as they are those of the mean ε", "lowest_plasmon_eV": 16.1, "interband_onset_eV": null, "reflectance_percent": {"450 nm": 64, "550 nm": 63, "633 nm": 61, "650 nm": 60}, "permittivity_at_633_nm": {"ε1": 3.2, "ε2": 34}, "interband_ε2": {"0.5 eV": 33, "0.75 eV": 31, "1 eV": 32, "1.25 eV": 35, "1.5 eV": 31, "2 eV": 34, "3 eV": 21, "5 eV": 9.8}, "colour_CIELAB": {"L*": 83, "a*": -1, "b*": -1, "C*": 1}, "sunlight_absorbed_by_an_opaque_piece_percent": 36, "daylight_through_a_10_nm_film_percent": 12, "width_of_hyperbolic_range_eV": 0.0, "absorption_of_a_small_sphere_in_water_um2_per_um3": {"400 to 700 nm": 9.2, "700 to 1350 nm": 4.1}, "mean_interband_ε2_from_800_to_2500_nm": 32}, "ground_state": {"method": "r²SCAN", "program": "dft", "energy_above_hull_meV_per_atom": 44, "magnetic_order": "none"}, "notes_on_the_results": {"notes": ["The free electrons' plasma energy is 5.70 eV (5.8 across c and 5.5 along c). The mean ε₁ first rises through zero at 1.08 eV, but with an ε₂ of 33 that is too damped to count as a plasmon. The lowest zero that is sharp, or has little loss, is the plasmon at 16.10 eV.", "Up to 8 eV, the mean ε₂ of the transitions between bands has a local peak of 34 at 2.1 eV. It is already over 1 at 0.3 eV, the lowest energy that is looked at, so no onset is given. A clear window, in which it stays under 1 just above the plasmon, is looked for only where the plasmon lies under 5 eV.", "The absorption of a small sphere of it in water has no strong, clear peak between 0.5 and 5 eV, but rises to 50 μm² per μm³ by 5 eV. The sphere's plasmon needs ε₁ near −3.5 and a small ε₂.", "From 0.86 eV to 1.11 eV, ε₁ is negative for one polarisation and positive for another, and that is the widest of several such stretches. But to count as hyperbolic it has to be larger in size than ε₂ in both, and no such range is 0.05 eV wide. Within that stretch it comes nearest at 1.06 eV, where ε is −4.1 + 30i across c and 5.0 + 40i along c."]}, "run_times": {"this_property": ["r²SCAN single point with independent-particle optics (4 atoms, 864 k-points, 43 bands, k·p interpolation between the k-points): 24 s on 4 vCPUs (AMD EPYC)."]}}